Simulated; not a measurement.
{"formula": "KRhPaS3", "space_group": "Cmcm", "property": "orbital make-up of the electronic states", "method": {"name": "r²SCAN, with Löwdin's projections of the states", "program": "our DFT code", "known_error": "In our tests on 61 crystals, our DFT code and VASP agreed within 0.05 eV on a centre and 1 point on a share nine times in ten, but another choice of orbitals often changes a share by 10 to 60% of itself, and typically moves a centre by 0.1 eV, or by 0.3 for an early metal's d and 0.7 for a metal's p."}, "notes": ["Our DFT code projects the states on free atoms' orbitals, made orthogonal by Löwdin's method, and our own script averages over energy, so counts and shares are approximate.", "A shell's centre is the mean energy of the middle 80% of its filled states, over all its element's atoms, and its marks are the means around their 10% and 90% points. Its count includes its share of the bonds, so a formally empty shell has one too.", "Energies are from the Fermi level, and states are counted down to −12 eV, or −17 for K 3p, Pa 6d and S 3p. A shell may have gaps between its marks, so its centre is a mean and needn't be a level. Weight in a distant band can pull a mark far out, and the centre too.", "In reality the 5f states of Pa are much changed by spin–orbit coupling and by correlation, which are left out, so their figures are only a rough guide.", "Densities of states are of both spins, and are converged to about 5%, except beside narrow peaks and in dips. Those at the Fermi level are averaged over about 0.1 eV, so beside a steep edge they take in its tail.", "The empty d shell of K isn't projected on, though those of Ca, Sr and Ba are. So the other atoms' figures take in part of that weight, and can read up to about a fifth higher than they would beside one of those three.", "The rest of the states lies in shells that aren't named, such as most elements' outer s, or in no orbital, as between the atoms. Most metals' empty p shells aren't projected on, so their neighbours' counts and shares take in part of that weight.", "The d shell of Pa is wide enough to take in part of the neighbours' states, so its weight in the filled states and at the Fermi level can be too high.", "The remaining notes are on the crystal's structure and ground state.", "Few compounds of Pa have been made, so a missing competing phase is likelier than usual.", "r²SCAN puts the filled 5f levels of protactinium too high and the empty ones too low, which can close a gap."], "structure": {"cell": {"a": 3.749, "b": 14.613, "c": 10.135}, "sites": [["K", "4c", 0, 0.2549, 0.25], ["Rh", "4c", 0, 0.528, 0.25], ["Pa", "4a", 0, 0, 0], ["S", "4c", 0, 0.9328, 0.25], ["S", "8f", 0, 0.3716, 0.5583]], "relaxed_in": "r²SCAN", "starting_structure": "a calculated one from the Alexandria database"}, "values": {"filled_shells": {"K 3p": {"electrons_per_atom": 6.0, "centre_eV": -14.35, "lower_mark_eV": -14.6, "upper_mark_eV": -14.0}, "Rh 4d": {"electrons_per_atom": 8.1, "centre_eV": -2.48, "lower_mark_eV": -5.1, "upper_mark_eV": -0.6}, "Pa 6d": {"electrons_per_atom": 2.9, "centre_eV": null, "lower_mark_eV": null, "upper_mark_eV": -1.1}, "Pa 5f": {"electrons_per_atom": 1.7, "centre_eV": -1.72, "lower_mark_eV": -4.2, "upper_mark_eV": -0.5}, "S 3p": {"electrons_per_atom": 4.5, "centre_eV": -3.66, "lower_mark_eV": -5.4, "upper_mark_eV": -1.4}}, "states_at_the_fermi_level_per_eV_per_atom": 0.16, "mean_states_per_eV_per_atom_in_ranges_from_the_fermi_level": {"−1.5 to 0 eV": 0.61, "−0.3 to 0 eV": 0.15, "0 to 0.3 eV": 0.2, "0 to 1.5 eV": 1.11}, "shares_at_the_fermi_level_percent": {"Rh 4d": 55, "S 3p": 20, "Pa 5f": 18, "Pa 6d": 3, "the rest": 4}, "states_at_the_fermi_level_per_eV_per_atom_of_its_element": {"Rh 4d": 0.53, "Pa 6d": 0.032, "Pa 5f": 0.17, "S 3p": 0.065}}, "ground_state": {"method": "r²SCAN", "program": "our DFT code", "energy_above_hull_meV_per_atom": 0, "magnetic_order": "none"}, "notes_on_the_results": {"notes": ["Part of Pa 6d lies far down, among the s bands, which pull its lower mark down to −13.2 eV, and can pull its centre too, which comes out at −4.69 eV, so neither is given as a value.", "Within 1.5 eV of the Fermi level the density of states, per eV and atom and averaged over about 0.1 eV, is highest (3.52) at +1.25 eV. It stays above half of that from +1.02 to +1.43 eV. Within 1.5 eV of the Fermi level it is lowest (0.14) at −0.15 eV."]}, "run_times": {"this_property": ["Our DFT code, r²SCAN single point with density of states (12 atoms, 400 k-points, 2,268-point k-mesh for the density of states): 39 s on 16 vCPUs (AMD EPYC)."]}}